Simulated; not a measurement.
{"formula": "CoInCrS3", "space_group": "P2_1/m", "property": "electric field gradients and quadrupole couplings", "method": {"name": "r²SCAN", "program": "dft", "known_error": "In our tests on 74 crystals, none a known magnet or with a U, 83 quadrupole couplings lay typically 10% from the measured ones, but small ones can be far off, and in four salts with nearly degenerate d orbitals Fe's Mössbauer splittings were mostly 1.6 to 3 times too large."}, "notes": ["The gradients are for atoms at rest. Vzz is the tensor's principal value of largest size. A coupling is the size of eQVzz/h, for the isotope's tabulated quadrupole moment Q (Stone, IAEA, INDC(NDS)-0833, 2021). A site's number counts its element's sites in the structure's order.", "Spin–orbit coupling is left out, which can move the gradients at and beside In. In our tests it moved some heavy elements' by next to nothing, and Bi's in Bi₂Se₃ by over half.", "The gradients are those of the magnetic state, whose order, uneven filling of the orbitals or slight distortion can give a site a gradient or an asymmetry that the structure's symmetry forbids. Where it makes a site's atoms differ, the largest is given. An NQR line leaves out the hyperfine field of that order, which would split it.", "The remaining notes are on the crystal's structure and ground state.", "Without a U, r²SCAN can turn an insulating sulfide or selenide with moments into a metal, as r²SCAN did GaV₄S₈ in our tests, though most such metals had no gap in HSE06 either.", "r²SCAN can give a metal moments that are too large, or that the real one lacks, and can choose the wrong order.", "r²SCAN puts the magnetic metals Cr, Fe and Co too low in energy beside many of their compounds, so this crystal's energy above the hull may be too high."], "caution": "Some of these results are doubtful; see the notes after them.", "values": {"sites": {"Co": {"Vzz_1e21_V_per_m2": 5.34, "asymmetry": 0.49, "isotope": "59Co", "quadrupole_coupling_size_MHz": 54.3, "highest_NQR_line_MHz": 11.3}, "In": {"Vzz_1e21_V_per_m2": 3.9, "asymmetry": 0.87, "Vzz_axis": "along c", "isotope": "115In", "quadrupole_coupling_size_MHz": 72.8, "highest_NQR_line_MHz": 11.4}, "Cr": {"Vzz_1e21_V_per_m2": 0.59, "asymmetry": 0.56, "isotope": "53Cr", "quadrupole_coupling_size_MHz": 2.13, "highest_NQR_line_MHz": 1.12}, "S1": {"Vzz_1e21_V_per_m2": 1.81, "asymmetry": 0.77, "isotope": "33S", "quadrupole_coupling_size_MHz": 3.03, "highest_NQR_line_MHz": 1.66}, "S2": {"Vzz_1e21_V_per_m2": -1.77, "asymmetry": 0.02, "isotope": "33S", "quadrupole_coupling_size_MHz": 2.97, "highest_NQR_line_MHz": 1.48}, "S3": {"Vzz_1e21_V_per_m2": -1.14, "asymmetry": 0.88, "isotope": "33S", "quadrupole_coupling_size_MHz": 1.92, "highest_NQR_line_MHz": 1.08}}}, "structure": {"cell": {"a": 7.64, "b": 3.528, "c": 9.478, "beta": 111.65}, "sites": [["Co", "2e", 0.0284, 0.25, 0.1025], ["In", "2e", 0.4868, 0.25, 0.7761], ["Cr", "2e", 0.9687, 0.25, 0.6564], ["S", "2e", 0.1673, 0.25, 0.9261], ["S", "2e", 0.2443, 0.25, 0.3342], ["S", "2e", 0.8369, 0.25, 0.3851]], "relaxed_in": "r²SCAN", "starting_structure": "a calculated one from the Alexandria database"}, "ground_state": {"method": "r²SCAN", "program": "dft", "energy_above_hull_meV_per_atom": 153, "magnetic_order": "antiferromagnetic"}, "notes_on_the_results": {"notes": ["By Löwdin's projections, In's p orbital along the axis of Vzz holds 0.29 electrons, and the two across it 0.37 each on average. These counts move charge from anions to cations, so they compare only between sites with like neighbours, and to about 0.03 electron. In our tests an imbalance of under 0.2 electron followed the gradient poorly.", "At Co, Cr, S1, S2 and S3, a coarser mesh of k-points may change the gradient by up to a quarter, or by 0.04 × 10²¹ V/m² where it is small.", "Where the asymmetry is near 1, Vzz's sign and axis say little."]}, "run_times": {"this_property": ["r²SCAN single point with electric field gradients, 2 runs (24 atoms, spin-polarised): 1.9 min (210 k-points) and 3.4 min (432 k-points) on 16 vCPUs (AMD EPYC).", "r²SCAN single point (24 atoms, 192 k-points, spin-polarised): 2.2 min on 16 vCPUs (AMD EPYC).", "Together these used 2.0 vCPU-hours."]}}